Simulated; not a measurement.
{"formula": "RbK2CeBr6", "space_group": "P2_1/c", "property": "magnetic ground state among collinear orders", "method": {"name": "r²SCAN+U (U = 1 eV on Ce)", "program": "dft", "known_error": "On oxides and halides of Ce and uranium we have tested it on only two measured magnets, which are too few to give its error."}, "notes": ["The moments are spins alone, and a site's is that within a sphere whose radius is about 0.4 of its atom's shortest bond.", "The electrons with a U may settle in several states, and this is the lowest that a search found in this cell. The moment on Ce is the spin alone, without the orbital moment, which opposes the spin and is usually larger.", "In our tests on UO₂, CeO₂ and CeF₃, the gap in r²SCAN+U was about 1 to 3 eV too narrow (against the measured gaps in Chen and Kaltsoyannis, J. Phys. Chem. C 126, 11426, 2022; Lukens et al., Chemical Science, 2023; and Itoh et al., Journal of Luminescence, 2009)."], "caution": "Some of these results are doubtful; see the notes after them.", "structure": {"cell": {"a": 7.902, "b": 8.667, "c": 13.516, "beta": 122.45}, "sites": [["Rb", "2a", 0, 0, 0], ["K", "4e", 0.2025, 0.0798, 0.7326], ["Ce", "2d", 0.5, 0, 0.5], ["Br", "4e", 0.1433, 0.1686, 0.4472], ["Br", "4e", 0.2487, 0.7218, 0.4062], ["Br", "4e", 0.4186, 0.0808, 0.2683]], "relaxed_in": "r²SCAN+U (U = 1 eV on Ce)", "starting_structure": "a calculated one from the Alexandria database"}, "values": {"magnetic_order": "ferromagnetic", "kind_of_order_is_decided_in_this_method": false, "net_moment_μB_per_formula_unit": 1.0, "magnetisation_T": 0.03, "site_moments_μB": {"Ce": 1.01}, "list_of_orders": [{"order": "spins opposed in all of the Ce–Ce pairs at 7.90 Å and none at 8.03 Å", "energy_meV_per_magnetic_atom": -0.1}, {"order": "spins opposed in all of the Ce–Ce pairs at 7.90 Å and half at 8.03 Å", "energy_meV_per_magnetic_atom": -0.1}, {"order": "spins opposed in none of the Ce–Ce pairs at 7.90 Å and half at 8.03 Å", "energy_meV_per_magnetic_atom": 0.0}, {"order": "spins opposed in all of the Ce–Ce pairs at 7.90 Å and all at 8.03 Å", "energy_meV_per_magnetic_atom": 0.0}, {"order": "parallel spins", "energy_meV_per_magnetic_atom": 0}]}, "ground_state": {"method": "r²SCAN+U", "program": "dft", "energy_above_hull_meV_per_atom": 30}, "notes_on_the_results": {"notes": ["By their coarse meshes of k-points, the list's energies can be several meV off.", "The magnetic order is undecided, since the lowest states are too close to rank with confidence. One of them has opposed spins and no net moment, and the values are for another. The spins lie 7.9 Å or more apart and hardly couple, so they would be paramagnetic at all but the lowest temperatures.", "This is the lowest state found from seven collinear starts. The list's distances and energies, per Ce, are from rougher runs with fewer k-points, on the structure relaxed from parallel spins. The differences below zero are too small for those runs to tell, and the lowest had no final run. The list leaves out further states, from 0.0 up."]}}